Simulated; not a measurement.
{"formula": "FeAlF6", "space_group": "R-3", "property": "magnetic ordering temperature, exchange couplings and magnons", "method": {"name": "r²SCAN+U (U = 2.5 eV on Fe) fit to collinear orders' energies, with a classical Monte Carlo", "program": "The DFT code and UppASD 6.0.2", "known_error": "On oxides and fluorides with a U it was mostly too low, and came within a quarter of the measured ordering temperature for 7 of 9 in our first test but only 1 of 11 in a second, where it gave 0.1 to 2 times the measured one, and it was far too high for a ferromagnetic iodide."}, "notes": ["These values belong to the calculated collinear order, which may well not be the real one, and another order would have others.", "The couplings are from the energies of collinear orders, with the relaxed crystal held. 20 runs were made, in cells of up to 32 atoms. The k-meshes have 25 to 60 points.", "The model leaves out anisotropy, which can hold a collinear order against a small gain.", "The Curie–Weiss temperature is much rougher than an ordering temperature, and can have the wrong sign where couplings compete.", "A coupling's neighbours are the number of such pairs that an atom of its first site has, on average.", "With the same couplings, quantum spins S would have mean-field and Curie–Weiss temperatures (S + 1)/S times as large as these classical ones.", "With a U the couplings and magnons may still be too strong. Classical spins order too low, which can hide that in the temperature.", "The remaining notes are on the crystal's structure and ground state.", "In our tests on five chlorides and bromides, the gap in r²SCAN with a U was up to 1.5 eV too narrow. We have tested no fluoride, whose gap may be several eV too narrow.", "r²SCAN+U can choose the wrong magnetic order, or give one to a crystal that really has none."], "caution": "Some of these results are doubtful; see the notes after them.", "structure": {"cell": {"a": 4.987, "c": 12.973}, "sites": [["Fe", "3a", 0, 0, 0], ["Al", "3b", 0, 0, 0.5], ["F", "18f", 0.013, 0.4046, 0.247]], "relaxed_in": "r²SCAN+U (U = 2.5 eV on Fe)", "starting_structure": "a calculated one from the Alexandria database"}, "values": {"neel_temperature_K": null, "mean_field_temperature_K": 5.8, "curie_weiss_temperature_K": -12, "model_keeps_the_order": false, "magnon_bandwidth_meV": null, "mean_spins_with_what_they_induce_μB": {"Fe": 5.0}, "chief_couplings": [{"pair": "Fe–Fe", "distance_Å": 4.99, "neighbours": 6, "spins": "parallel", "J_meV": -0.14}, {"pair": "Fe–Fe", "distance_Å": 5.2, "neighbours": 6, "spins": "opposed", "J_meV": -0.39}, {"pair": "Fe–Fe", "distance_Å": 7.2, "neighbours": 6, "spins": "opposed", "J_meV": 0.0}, {"pair": "Fe–Fe", "distance_Å": 8.64, "neighbours": 6, "spins": "parallel", "J_meV": 0.0}]}, "ground_state": {"method": "r²SCAN+U", "program": "dft", "energy_above_hull_meV_per_atom": 13, "magnetic_order": "antiferromagnetic"}, "notes_on_the_results": {"notes": ["They are fitted to E = −Σ J e·e over pairs of unit vectors, so a positive J favours parallel spins. There are 7 couplings, out to 9.1 Å, which take in those of longer bonds. Of the couplings, 3 are too small to tell from none, and taken as none. The fit misses the energies by 0.00 meV per spin, where those energies span 2.3 meV per spin.", "All of one atom's couplings add up to: Fe +1.48 meV. In such a sum each counts as positive where it favours this order. In the model, parallel spins lie 2.3 meV per spin above this order, with the structure held.", "Cooled in UppASD, the model ends in a spiral or canted state, under 0.01 meV per spin below this order. That gain is 0.3% of the cooled state's energy. In that state the Fe–Fe pairs at 4.99 Å that are parallel in this order have a mean cosine of +0.77, and the Fe–Fe pairs at 5.20 Å that are opposed in this order have a mean cosine of −0.92.", "In a classical Monte Carlo (UppASD) the cooled state orders at 2.5 K, against 5.8 K in mean field. Since that state isn't the collinear order that was calculated, only the mean-field figure, which is nearly the same for both, is given as a value. In one direction the order has next to no stiffness, so the Monte Carlo's figure depends much on the shape of the sample that was simulated, and isn't given as a value."]}, "run_times": {"this_property": ["r²SCAN+U single point, 4 runs (spin-polarised): from 8 s (16 atoms, 50 k-points) to 12 s (32 atoms, 25 k-points) on 4 vCPUs (AMD EPYC), summing to 40 s.", "r²SCAN+U single point, 16 runs (spin-polarised): from 7 s (16 atoms, 60 k-points) to 16 s (32 atoms, 36 k-points) on 16 vCPUs (AMD EPYC), summing to 2.9 min.", "UppASD, classical Heisenberg Monte Carlo temperature scan with the model's ground state (2 spins and 24 couplings per cell, supercells of some thousands of spins): 28 s on 16 vCPUs (AMD EPYC).", "Together these used 56 vCPU-minutes."]}}